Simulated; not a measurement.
{"formula": "AgGeF5", "space_group": "C2/c", "property": "relaxed structure and formation energy", "method": {"name": "r²SCAN", "program": "dft", "known_error": "On oxides and halides in our tests, it missed measured formation enthalpies by 0.07 eV per atom and volumes by 1% on average. Its competing phases and elements may have used any of our builds. Put on one zero, their energies agreed within 0.13 meV per atom in nine of ten, but about one magnetic run in fifty ended in another state."}, "notes": ["A learned potential took the relaxation's first steps, and DFT finished it. No distortion of lower symmetry was looked for, except any that an order of spins or orbitals brings, so the crystal may be unstable against one.", "The hull is built from a list of measured and predicted phases of these elements, in the same method. Most of those were relaxed by a learned potential and then loosely by DFT, which in a few left the potential's cell as it was.", "In our tests the cohesive energies of 22 transition metals missed by 0.4 eV per atom on average, and a compound carries its elements' errors in proportion.", "A label such as F1 counts that element's sites, in the structure's order.", "The formation energy is relative to fcc Ag, diamond Ge and F₂ molecules.", "Our list of phases has no other structure of this formula, so none was compared.", "r²SCAN puts Cu's and Ag's filled d levels too high, so such a compound's gap is typically 1 to 2 eV too narrow, and can close."], "values": {"formation_energy_eV_per_atom": -2.251, "energy_above_hull_meV_per_atom": 0, "cohesive_energy_eV_per_atom": 3.84, "band_gap_eV": 2.82, "gap_is_direct": false, "least_direct_gap_eV": 2.86, "density_g_per_cm3": 4.4, "volume_Å3_per_atom": 14.86, "magnetic_order": "none", "dimensions_of_bonding": 3, "is_polar": false, "nearest_neighbours_Å": {"Ge–F": 1.77, "Ag–F": 2.53}, "neighbours": {"Ag": "8 F (4 at 2.53, 2 at 2.56 and 2 at 2.63 Å)", "Ge": "6 F (4 at 1.77 and 2 at 1.89 Å) [GeF₆ octahedron]", "F1": "2 Ge at 1.89 Å (139° apart)", "F2": "1 Ge at 1.77 Å and 2 Ag at 2.53 Å", "F3": "1 Ge at 1.77 Å and 2 Ag at 2.56 and 2.63 Å"}, "shortest_distances_of_other_pairs_Å": {"Ag–Ge": 3.47, "Ge–Ge": 3.55, "Ag–Ag": 3.96}, "lowest_mixture_of_other_formulas": [{"formula": "Ag2GeF6", "space_group": "P2_1/c", "share_of_atoms": 0.643, "formation_energy_eV_per_atom": -2.054, "structure_is_from": "Alexandria"}, {"formula": "GeF4", "space_group": "Cmce", "share_of_atoms": 0.357, "formation_energy_eV_per_atom": -2.532, "structure_is_from": "our own calculations"}], "energy_above_that_mixture_meV_per_atom": -26}, "structure": {"cell": {"a": 8.559, "b": 9.719, "c": 6.117, "beta": 125.13}, "sites": [["Ag", "4e", 0, 0.1296, 0.25], ["Ge", "4c", 0.25, 0.25, 0], ["F", "4e", 0, 0.6821, 0.25], ["F", "8f", 0.1588, 0.0887, 0.0122], ["F", "8f", 0.2378, 0.3068, 0.2651]], "relaxed_in": "r²SCAN", "before_relaxation": {"source": "a calculated one from the Alexandria database", "space_group": "C2/c", "cell": {"a": 8.604, "b": 10.004, "c": 6.26, "beta": 124.32}, "sites": [["Ag", "4e", 0, 0.1265, 0.25], ["Ge", "4c", 0.25, 0.25, 0], ["F", "4e", 0, 0.6821, 0.25], ["F", "8f", 0.1567, 0.0912, 0.0145], ["F", "8f", 0.2321, 0.3084, 0.2567]]}}, "notes_on_the_results": {"notes": ["Through its 8 F, Ag shares edges with 4 Ag and 2 Ge, and corners with 4 Ge. Through its 6 F, Ge shares edges with 2 Ag, and corners with 4 Ag and 2 Ge (Ge–F–Ge 139°).", "The GeF₄ in the mixture lies 4 meV per atom below a measured form, which is in space group I-43m (COD 1530188).", "The relaxed crystal is itself among the listed phases, one from Alexandria.", "No moments survive from a start with parallel spins.", "The band gap is indirect, from a point near k = (0.13, 0, 0.38) to Γ. The least direct gap lies at Γ. Here k is in the reciprocal axes of the conventional cell."]}, "run_times": {"relaxation_and_ground_state": ["The learned potential PET-MAD, first guess at the structure, which DFT may not use (14 atoms): 11 s on 4 vCPUs (AMD EPYC).", "r²SCAN single point (14 atoms, 48 k-points, spin-polarised): 12 s on 4 vCPUs (AMD EPYC).", "r²SCAN relaxation, 2 runs (14 atoms): 8 s (48 k-points, 7 steps) and 8 s (168 k-points, 2 steps) on 16 vCPUs (AMD EPYC).", "r²SCAN single point with band energies (14 atoms, 48 k-points, bands at 97 k-points): 5 s on 16 vCPUs (AMD EPYC).", "r²SCAN single point with band energies (14 atoms, 48 k-points, bands at 15 k-points): 9 s on 4 vCPUs (AMD EPYC).", "Together these used 7.7 vCPU-minutes."]}}